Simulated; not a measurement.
{"formula": "CaAlO(BO3)", "space_group": "Ccc2", "property": "point defect", "of": {"defect": "Al on Ca's site"}, "method": {"name": "HSE06 supercell at one k-point, with the atoms held where r²SCAN left them after a search in PBEsol, and corrected for its size", "program": "VASP 6.6.1, with our DFT code for the band gap and the permittivities, and pydefect 0.10.1 for the correction", "known_error": "This sort of defect wasn't checked systematically, but donors' levels deeper than 0.1 eV were 0.3 eV from measured ones on average, and anion vacancies' 0.5 eV."}, "notes": ["Charges from +1 to −1 were calculated, in a supercell of 84 atoms whose images lie 10.1 Å apart. There, at one mean-value k-point, away from Γ, VASP relaxed twelve defect structures with PBEsol, and then, with r²SCAN, the best at each charge that the defect held. A relaxation stops, often at its first step in the second functional, once it is predicted to gain under 4 meV more in the first or 8 meV in the second, and that gain is counted. One that runs out of steps may have up to 50 meV left. The size correction (after Kumagai and Oba) uses a static permittivity of 5.4 to 8.5 by axis.", "Only the nearest neighbours are listed, so longer bonds may be left out.", "The remaining notes are on the crystal's structure and ground state.", "The gap in r²SCAN is typically 20 to 30% too narrow, by our tests."], "caution": "Some of these results are doubtful; see the notes after them.", "structure": {"cell": {"a": 8.259, "b": 15.232, "c": 5.751}, "sites": [["Ca", "8d", 0.1426, 0.093, 0], ["Al", "8d", 0.0136, 0.294, 0.2713], ["B", "8d", 0.2368, 0.39, 0.5342], ["O", "8d", 0.0316, 0.2332, 0.018], ["O", "8d", 0.131, 0.0579, 0.5632], ["O", "8d", 0.1511, 0.3671, 0.7316], ["O", "8d", 0.1881, 0.3611, 0.3169]], "relaxed_in": "r²SCAN", "starting_structure": "a measured one from the Crystallography Open Database"}, "values": {"host_band_gap_eV": 6.59, "stable_charges": null, "transition_levels": [{"charges": "+1/-1", "above_valence_band_eV": null, "below_conduction_band_eV": null}]}, "ground_state": {"method": "r²SCAN", "program": "our DFT code", "energy_above_hull_meV_per_atom": 10, "magnetic_order": "none"}, "notes_on_the_results": {"notes": ["VASP then ran HSE06 on three of the defect's structures and on the perfect cell, with the atoms held. Those are the states that were stable in r²SCAN or might become so, and the hybrid hasn't tested any other charge. The valence-band top is the perfect cell's highest level, moved by r²SCAN's step from its k-point to the true top, and the gap of 6.6 eV is HSE06's by our DFT code.", "As the Fermi level rises through the gap, the defect's charge seems to go from +1 to −1. (+1/−1) isn't settled: at a charge of 0, the study in r²SCAN, with self-interaction taken out, traps its electron, and the hybrid binds it less than that study does, and by under 0.6 eV if at all, on a structure from that study. Whatever that state's energy, the charges +1 and −1 cross 5.81 eV above the valence-band top and 0.78 eV below the conduction-band bottom, so the donor level is at least that deep. The charge of −1 may not be stable at all, since the state at a charge of 0 may lie lower.", "Counting from the valence-band top, the study from r²SCAN's energies, in the same gap, has (+1/0) at 5.53 eV; (0/−1) unsettled at 6.30 eV. That study's energy at a charge of 0 isn't plain r²SCAN's, whose self-interaction tends to spread a carrier. The trapped electron's energy is taken from its orbital, as calculated in the same structure without that carrier. Not all of that study's levels are settled.", "At a charge of +1, it has 5 O at 1.84 to 1.99 Å, where Ca had 6 O at 2.33 to 2.57 Å (of which 1 O is now 3.23 Å away), and lies 0.3 Å off the site, and one O atom has moved 0.8 Å towards the defect's site. At a charge of −1, it has 2 O at 1.94 to 1.97 Å, where Ca had 6 O at 2.33 to 2.57 Å (of which 4 O are now 2.72 to 3.36 Å away), and lies 0.6 Å off the site, and one O atom has moved 0.9 Å away from the defect's site.", "With self-interaction taken out, the study in r²SCAN traps an electron 1.06 eV from the conduction-band bottom, at a charge of 0. Methods can differ by half an eV or more on such a carrier, even on one structure.", "These further numbers aren't settled. A state at a charge of 0 isn't counted, since a carrier is bound less than in r²SCAN with its self-interaction taken out. If it is counted, then by HSE06's own states, at +1, 0 and −1, the metastable (+1/0) lies 0.16 eV below the conduction-band bottom.", "HSE06 often makes so wide a gap too narrow, by a few tenths of an eV or, in the widest, by over 2 eV, so levels may lie further from one edge or both than is given, and one just inside the true gap may be missed."]}, "run_times": {"this_property": ["Our DFT code, r²SCAN single point (28 atoms, 24 k-points): 9 s on 4 vCPUs (AMD EPYC).", "Our DFT code, HSE06 single point (28 atoms, 24 k-points): 47 s on 16 vCPUs (AMD EPYC).", "Our DFT code, r²SCAN single point with band energies (28 atoms, 48 k-points, bands at 4 k-points): 24 s on 4 vCPUs (AMD EPYC).", "Our DFT code, r²SCAN DFPT Γ-point phonons, permittivity and Born charges with their ground state (28 atoms, 24 k-points, further k-points of its own for the field's response): 74 s on 16 vCPUs (AMD EPYC).", "pydefect, finite-size charge corrections, 24 runs: 2 to 4 s each on 4 vCPUs (AMD EPYC), summing to 57 s.", "Its runs, timed or not, include those on the perfect crystal, and the semilocal search for the defect's structures."]}}